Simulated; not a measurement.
{"material": "amorphous Mg₀.₇Be₀.₃O₁ on 4H-SiC", "family": "amorphous insulators on GaN and silicon carbide", "design": {"channel": "4H-SiC", "host": "Mg", "guest": "Be", "share": 0.3, "nitrogen": 0}, "what": "one periodic stack of amorphous Mg₀.₇Be₀.₃O₁ and 4H-SiC(0001), with two interfaces", "formula": "Be19Mg45C120H24O76Si120", "method": "Quenched from the melt with the learned potential PET-MAD, and partly relaxed in r²SCAN with the channel's inner planes held. The barriers use this stack's line-up, HSE06 edges for the channel, and dielectric-dependent PBE0 edges for the vibrating glass. The channel is two mirrored halves, whose backs are capped with hydrogen and face each other across a gap.", "check_against_measurements": {"summary": "Barriers for holes were compared with 18 photoemission values from three groups, mostly of simple oxides on GaN. A change of insulator within one group's values was 0.63 eV off, against 1.03 eV for predicting no change, but among the metal oxides alone it was hardly better than predicting no change. Barriers for electrons failed the same check (1.6 eV off, no better than no change), and oxynitrides, the interface's own dipole and the other properties are unchecked.", "properties": {"barrier for holes": {"bar": "missed, with an error in a change of 0.63 eV, where 0.5 was allowed and predicting no change gives 1.03", "least_change_taken_as_resolved": "0.65 eV"}}, "failed": {"barrier for electrons": "an error in a change of 1.63 eV, against a bar of 0.50 and 1.60 for predicting no change"}}, "known_limit": "Against 12 measured cases on GaN and SiC, ten of this method's conduction edges were within about 0.8 eV, as often high as low. MgO's was about 3 eV too low, and that of an oxide of Al and Ti 1.5 eV too high. So a change in the barrier for electrons between insulators was no better than predicting none.", "caveats": ["By our own rule, a cell is partly crystallised if its cations' strongest Bragg peak is over half a perfect crystal's. Glassy ones have 0.15 to 0.4 of it, and some lie between.", "The hybrid's gaps of these glasses can miss those of real films by about 2 eV either way. Silica's is 9.9 eV against a measured 8.9 (Afanas'ev and Stesmans, 2000), and MgO's barriers on GaN are 2.3 eV for holes and 0.1 for electrons, against a measured 1.2 and 2.8 (Supardan and colleagues, 2019)."], "why_null": "On GaN, this method put the conduction edge about 3 eV too low for MgO, and 1.5 eV too high for an oxide of Al and Ti, so it gives no barrier for electrons for insulators like those.", "quench_ps": 13.8, "partly_crystallised": false, "strongest_bragg_peak_of_the_cations": 0.274, "barriers_ev": {"electrons": null, "holes": 2.383}, "r2scan_gap_at_one_k_point_ev": 2.671, "largest_force_left_ev_angstrom": 0.064, "structure_from_learned_potential": {"lattice_angstrom": [[9.228, 5.328, 0.0], [-9.228, 5.328, 0.0], [0.0, 0.0, 44.964]], "sites_fractional": [["Si", 0.0105, 0.5076, 0.6106], ["Si", 0.167, 0.833, 0.607], ["Si", 0.0034, 0.0067, 0.61], ["Si", 0.1732, 0.341, 0.6096], ["Si", 0.3382, 0.6732, 0.6089], ["Si", 0.3376, 0.171, 0.6081], ["Si", 0.5047, 0.5029, 0.6065], ["Si", 0.6653, 0.8325, 0.61], ["Si", 0.5034, 0.0, 0.61], ["Si", 0.6693, 0.3358, 0.6106], ["Si", 0.8354, 0.6735, 0.6105], ["Si", 0.8369, 0.1745, 0.6125], ["C", 0.1717, 0.6697, 0.5942], ["C", 0.3367, 0.0024, 0.5957], ["C", 0.1701, 0.1718, 0.5956], ["C", 0.3377, 0.506, 0.5951], ["C", 0.5034, 0.8365, 0.5951], ["C", 0.5039, 0.3355, 0.5946], ["C", 0.6706, 0.6709, 0.5946], ["C", 0.8336, 0.0037, 0.5977], ["C", 0.6691, 0.1688, 0.5968], ["C", 0.8387, 0.5051, 0.5977], ["C", 0.0015, 0.8379, 0.5957], ["C", 0.0033, 0.3372, 0.5967], ["Si", 0.1673, 0.6665, 0.5528], ["Si", 0.3343, 0.0004, 0.5533], ["Si", 0.1669, 0.1675, 0.5535], ["Si", 0.3336, 0.5011, 0.5531], ["Si", 0.5006, 0.8339, 0.5533], ["Si", 0.5008, 0.3334, 0.553], ["Si", 0.6677, 0.6678, 0.553], ["Si", 0.833, 0.0009, 0.5544], ["Si", 0.6673, 0.1669, 0.5541], ["Si", 0.8343, 0.5009, 0.5544], ["Si", 0.9996, 0.8339, 0.5535], ["Si", 0.0, 0.3337, 0.5541], ["C", 0.1667, 0.5, 0.5396], ["C", 0.3333, 0.8333, 0.5396], ["C", 0.1667, 1.0, 0.5396], ["C", 0.3333, 0.3333, 0.5396], ["C", 0.5, 0.6667, 0.5396], ["C", 0.5, 0.1667, 0.5396], ["C", 0.6667, 0.5, 0.5396], ["C", 0.8333, 0.8333, 0.5396], ["C", 0.6667, 1.0, 0.5396], ["C", 0.8333, 0.3333, 0.5396], ["C", 0.0, 0.6667, 0.5396], ["C", 0.0, 0.1667, 0.5396], ["Si", 0.1667, 0.5, 0.4975], ["Si", 0.3333, 0.8333, 0.4975], ["Si", 0.1667, 1.0, 0.4975], ["Si", 0.3333, 0.3333, 0.4975], ["Si", 0.5, 0.6667, 0.4975], ["Si", 0.5, 0.1667, 0.4975], ["Si", 0.6667, 0.5, 0.4975], ["Si", 0.8333, 0.8333, 0.4975], ["Si", 0.6667, 1.0, 0.4975], ["Si", 0.8333, 0.3333, 0.4975], ["Si", 0.0, 0.6667, 0.4975], ["Si", 0.0, 0.1667, 0.4975], ["C", 0.1667, 0.6667, 0.4835], ["C", 0.3333, 0.0, 0.4835], ["C", 0.1667, 0.1667, 0.4835], ["C", 0.3333, 0.5, 0.4835], ["C", 0.5, 0.8333, 0.4835], ["C", 0.5, 0.3333, 0.4835], ["C", 0.6667, 0.6667, 0.4835], ["C", 0.8333, 0.0, 0.4835], ["C", 0.6667, 0.1667, 0.4835], ["C", 0.8333, 0.5, 0.4835], ["C", 0.0, 0.8333, 0.4835], ["C", 0.0, 0.3333, 0.4835], ["Si", 0.1667, 0.6667, 0.4415], ["Si", 0.3333, 0.0, 0.4415], ["Si", 0.1667, 0.1667, 0.4415], ["Si", 0.3333, 0.5, 0.4415], ["Si", 0.5, 0.8333, 0.4415], ["Si", 0.5, 0.3333, 0.4415], ["Si", 0.6667, 0.6667, 0.4415], ["Si", 0.8333, 0.0, 0.4415], ["Si", 0.6667, 0.1667, 0.4415], ["Si", 0.8333, 0.5, 0.4415], ["Si", 0.0, 0.8333, 0.4415], ["Si", 0.0, 0.3333, 0.4415], ["C", 1.0, 0.5, 0.4276], ["C", 0.1667, 0.8333, 0.4276], ["C", 0.0, 0.0, 0.4276], ["C", 0.1667, 0.3333, 0.4276], ["C", 0.3333, 0.6667, 0.4276], ["C", 0.3333, 0.1667, 0.4276], ["C", 0.5, 0.5, 0.4276], ["C", 0.6667, 0.8333, 0.4276], ["C", 0.5, 1.0, 0.4276], ["C", 0.6667, 0.3333, 0.4276], ["C", 0.8333, 0.6667, 0.4276], ["C", 0.8333, 0.1667, 0.4276], ["Si", 1.0, 0.5, 0.3855], ["Si", 0.1667, 0.8333, 0.3855], ["Si", 0.0, 0.0, 0.3855], ["Si", 0.1667, 0.3333, 0.3855], ["Si", 0.3333, 0.6667, 0.3855], ["Si", 0.3333, 0.1667, 0.3855], ["Si", 0.5, 0.5, 0.3855], ["Si", 0.6667, 0.8333, 0.3855], ["Si", 0.5, 1.0, 0.3855], ["Si", 0.6667, 0.3333, 0.3855], ["Si", 0.8333, 0.6667, 0.3855], ["Si", 0.8333, 0.1667, 0.3855], ["C", 0.1667, 0.6667, 0.3715], ["C", 0.3333, 0.0, 0.3715], ["C", 0.1667, 0.1667, 0.3715], ["C", 0.3333, 0.5, 0.3715], ["C", 0.5, 0.8333, 0.3715], ["C", 0.5, 0.3333, 0.3715], ["C", 0.6667, 0.6667, 0.3715], ["C", 0.8333, 0.0, 0.3715], ["C", 0.6667, 0.1667, 0.3715], ["C", 0.8333, 0.5, 0.3715], ["C", 0.0, 0.8333, 0.3715], ["C", 0.0, 0.3333, 0.3715], ["H", 0.1667, 0.6667, 0.3477], ["H", 0.3333, 0.0, 0.3477], ["H", 0.1667, 0.1667, 0.3477], ["H", 0.3333, 0.5, 0.3477], ["H", 0.5, 0.8333, 0.3477], ["H", 0.5, 0.3333, 0.3477], ["H", 0.6667, 0.6667, 0.3477], ["H", 0.8333, 0.0, 0.3477], ["H", 0.6667, 0.1667, 0.3477], ["H", 0.8333, 0.5, 0.3477], ["H", 0.0, 0.8333, 0.3477], ["H", 0.0, 0.3333, 0.3477], ["Si", 0.9971, 0.4991, 0.9996], ["Si", 0.1635, 0.834, 1.0], ["Si", 0.9947, 0.9986, 0.0002], ["Si", 0.1631, 0.3328, 0.0021], ["Si", 0.3251, 0.6615, 0.9984], ["Si", 0.3286, 0.1656, 0.9998], ["Si", 0.4946, 0.501, 0.0006], ["Si", 0.664, 0.8328, 0.9997], ["Si", 0.4926, 0.9981, 0.0003], ["Si", 0.6635, 0.3327, 0.9985], ["Si", 0.8304, 0.6665, 0.9998], ["Si", 0.8313, 0.169, 0.9991], ["C", 0.1632, 0.6665, 0.0133], ["C", 0.3284, 0.9996, 0.0143], ["C", 0.1622, 0.165, 0.0143], ["C", 0.3298, 0.5004, 0.0145], ["C", 0.4939, 0.8297, 0.0127], ["C", 0.4977, 0.3336, 0.013], ["C", 0.6643, 0.6658, 0.0139], ["C", 0.8298, 0.001, 0.0136], ["C", 0.6629, 0.1664, 0.0128], ["C", 0.8303, 0.4989, 0.0129], ["C", 0.9963, 0.8325, 0.0138], ["C", 0.9968, 0.3341, 0.0144], ["Si", 0.1664, 0.6666, 0.0558], ["Si", 0.3324, 0.9999, 0.0562], ["Si", 0.1658, 0.1661, 0.0562], ["Si", 0.333, 0.5007, 0.0563], ["Si", 0.4986, 0.8322, 0.0555], ["Si", 0.4999, 0.3333, 0.0557], ["Si", 0.6665, 0.6665, 0.056], ["Si", 0.8328, 0.0004, 0.0558], ["Si", 0.6662, 0.1669, 0.0556], ["Si", 0.8328, 0.4996, 0.0557], ["Si", 0.9994, 0.8332, 0.056], ["Si", 0.9992, 0.3335, 0.0562], ["C", 0.1667, 0.5, 0.0699], ["C", 0.3333, 0.8333, 0.0699], ["C", 0.1667, 1.0, 0.0699], ["C", 0.3333, 0.3333, 0.0699], ["C", 0.5, 0.6667, 0.0699], ["C", 0.5, 0.1667, 0.0699], ["C", 0.6667, 0.5, 0.0699], ["C", 0.8333, 0.8333, 0.0699], ["C", 0.6667, 1.0, 0.0699], ["C", 0.8333, 0.3333, 0.0699], ["C", 0.0, 0.6667, 0.0699], ["C", 0.0, 0.1667, 0.0699], ["Si", 0.1667, 0.5, 0.112], ["Si", 0.3333, 0.8333, 0.112], ["Si", 0.1667, 1.0, 0.112], ["Si", 0.3333, 0.3333, 0.112], ["Si", 0.5, 0.6667, 0.112], ["Si", 0.5, 0.1667, 0.112], ["Si", 0.6667, 0.5, 0.112], ["Si", 0.8333, 0.8333, 0.112], ["Si", 0.6667, 1.0, 0.112], ["Si", 0.8333, 0.3333, 0.112], ["Si", 0.0, 0.6667, 0.112], ["Si", 0.0, 0.1667, 0.112], ["C", 0.1667, 0.6667, 0.126], ["C", 0.3333, 0.0, 0.126], ["C", 0.1667, 0.1667, 0.126], ["C", 0.3333, 0.5, 0.126], ["C", 0.5, 0.8333, 0.126], ["C", 0.5, 0.3333, 0.126], ["C", 0.6667, 0.6667, 0.126], ["C", 0.8333, 0.0, 0.126], ["C", 0.6667, 0.1667, 0.126], ["C", 0.8333, 0.5, 0.126], ["C", 0.0, 0.8333, 0.126], ["C", 0.0, 0.3333, 0.126], ["Si", 0.1667, 0.6667, 0.168], ["Si", 0.3333, 0.0, 0.168], ["Si", 0.1667, 0.1667, 0.168], ["Si", 0.3333, 0.5, 0.168], ["Si", 0.5, 0.8333, 0.168], ["Si", 0.5, 0.3333, 0.168], ["Si", 0.6667, 0.6667, 0.168], ["Si", 0.8333, 0.0, 0.168], ["Si", 0.6667, 0.1667, 0.168], ["Si", 0.8333, 0.5, 0.168], ["Si", 0.0, 0.8333, 0.168], ["Si", 0.0, 0.3333, 0.168], ["C", 1.0, 0.5, 0.1819], ["C", 0.1667, 0.8333, 0.1819], ["C", 0.0, 0.0, 0.1819], ["C", 0.1667, 0.3333, 0.1819], ["C", 0.3333, 0.6667, 0.1819], ["C", 0.3333, 0.1667, 0.1819], ["C", 0.5, 0.5, 0.1819], ["C", 0.6667, 0.8333, 0.1819], ["C", 0.5, 1.0, 0.1819], ["C", 0.6667, 0.3333, 0.1819], ["C", 0.8333, 0.6667, 0.1819], ["C", 0.8333, 0.1667, 0.1819], ["Si", 1.0, 0.5, 0.224], ["Si", 0.1667, 0.8333, 0.224], ["Si", 0.0, 0.0, 0.224], ["Si", 0.1667, 0.3333, 0.224], ["Si", 0.3333, 0.6667, 0.224], ["Si", 0.3333, 0.1667, 0.224], ["Si", 0.5, 0.5, 0.224], ["Si", 0.6667, 0.8333, 0.224], ["Si", 0.5, 1.0, 0.224], ["Si", 0.6667, 0.3333, 0.224], ["Si", 0.8333, 0.6667, 0.224], ["Si", 0.8333, 0.1667, 0.224], ["C", 0.1667, 0.6667, 0.238], ["C", 0.3333, 0.0, 0.238], ["C", 0.1667, 0.1667, 0.238], ["C", 0.3333, 0.5, 0.238], ["C", 0.5, 0.8333, 0.238], ["C", 0.5, 0.3333, 0.238], ["C", 0.6667, 0.6667, 0.238], ["C", 0.8333, 0.0, 0.238], ["C", 0.6667, 0.1667, 0.238], ["C", 0.8333, 0.5, 0.238], ["C", 0.0, 0.8333, 0.238], ["C", 0.0, 0.3333, 0.238], ["H", 0.1667, 0.6667, 0.2618], ["H", 0.3333, 0.0, 0.2618], ["H", 0.1667, 0.1667, 0.2618], ["H", 0.3333, 0.5, 0.2618], ["H", 0.5, 0.8333, 0.2618], ["H", 0.5, 0.3333, 0.2618], ["H", 0.6667, 0.6667, 0.2618], ["H", 0.8333, 0.0, 0.2618], ["H", 0.6667, 0.1667, 0.2618], ["H", 0.8333, 0.5, 0.2618], ["H", 0.0, 0.8333, 0.2618], ["H", 0.0, 0.3333, 0.2618], ["O", 0.3042, 0.6381, 0.961], ["O", 0.9413, 0.2834, 0.768], ["Be", 0.0264, 0.6252, 0.7077], ["Be", 0.3961, 0.057, 0.7682], ["O", 0.1251, 0.0655, 0.8157], ["Mg", 0.3457, 0.1676, 0.894], ["Mg", 0.9888, 0.1819, 0.738], ["O", 0.2934, 0.9354, 0.7396], ["O", 0.1369, 0.843, 0.8534], ["O", 0.1731, 0.5419, 0.8679], ["O", 0.4647, 0.7793, 0.7577], ["Mg", 0.5065, 0.95, 0.8128], ["O", 0.583, 0.4959, 0.745], ["Be", 0.661, 0.6528, 0.6584], ["O", 0.3471, 0.9742, 0.7992], ["Mg", 0.7634, 0.201, 0.7923], ["Be", 0.5762, 0.2464, 0.9331], ["Mg", 0.0697, 0.4071, 0.6781], ["Mg", 0.2805, 0.0384, 0.8324], ["O", 0.6367, 0.1521, 0.919], ["O", 0.1588, 0.8349, 0.9632], ["O", 0.3428, 0.1707, 0.6449], ["O", 0.2677, 0.9708, 0.9073], ["O", 0.8214, 0.6925, 0.6469], ["Mg", 0.3281, 0.7025, 0.7215], ["O", 0.4858, 0.5042, 0.9638], ["Mg", 0.3263, 0.3325, 0.9414], ["O", 0.1839, 0.9864, 0.6914], ["Mg", 0.1602, 0.6761, 0.8383], ["O", 0.1867, 0.6328, 0.7686], ["Mg", 0.9884, 0.1576, 0.9411], ["Mg", 0.7548, 0.2977, 0.6813], ["Mg", 0.3213, 0.9906, 0.6623], ["O", 0.6952, 0.9883, 0.7967], ["O", 0.6681, 0.3433, 0.961], ["O", 0.3417, 0.686, 0.6467], ["O", 0.7883, 0.2149, 0.8375], ["O", 0.16, 0.1724, 0.9146], ["Be", 0.3409, 0.72, 0.7817], ["Mg", 0.8496, 0.3118, 0.9283], ["O", 0.8655, 0.9143, 0.7006], ["Mg", 0.5118, 0.4985, 0.8296], ["Mg", 0.7535, 0.6267, 0.7699], ["O", 0.4747, 0.9954, 0.9645], ["Mg", 0.6508, 0.5127, 0.9429], ["O", 0.0723, 0.2412, 0.8674], ["O", 0.9627, 0.5079, 0.8262], ["Mg", 0.6361, 0.8026, 0.7794], ["O", 0.6369, 0.8063, 0.6469], ["O", 0.7876, 0.4374, 0.7742], ["O", 0.8365, 0.0188, 0.9105], ["O", 0.049, 0.532, 0.6465], ["O", 0.5071, 0.3285, 0.9168], ["Mg", 0.7927, 0.7212, 0.8778], ["O", 0.9408, 0.4606, 0.7032], ["O", 0.6737, 0.5223, 0.8574], ["O", 0.319, 0.1661, 0.9638], ["Mg", 0.6508, 0.9873, 0.8921], ["Be", 0.4693, 0.7421, 0.8434], ["Mg", 0.2553, 0.1242, 0.7256], ["O", 0.5861, 0.6124, 0.7953], ["O", 0.6548, 0.6567, 0.9132], ["O", 0.2597, 0.5139, 0.7019], ["O", 0.7736, 0.8067, 0.751], ["O", 0.0702, 0.3856, 0.9191], ["O", 0.5735, 0.9023, 0.8526], ["O", 0.1651, 0.8185, 0.6435], ["Mg", 0.4178, 0.4546, 0.7693], ["Mg", 0.6627, 0.7775, 0.713], ["O", 0.6655, 0.8255, 0.9639], ["Mg", 0.5022, 0.6917, 0.9381], ["O", 0.1873, 0.726, 0.6936], ["Mg", 0.1225, 0.7837, 0.7652], ["Mg", 0.5201, 0.4853, 0.888], ["Mg", 0.8188, 0.844, 0.9357], ["Mg", 0.7785, 0.414, 0.854], ["O", 0.4519, 0.6021, 0.8578], ["O", 0.163, 0.3403, 0.9653], ["Mg", 0.9768, 0.8578, 0.6741], ["Mg", 0.5016, 0.3351, 0.6696], ["Mg", 0.9827, 0.3558, 0.8541], ["O", 0.5197, 0.8419, 0.6981], ["O", 0.3348, 0.307, 0.6965], ["O", 0.1924, 0.3557, 0.6458], ["O", 0.3714, 0.1986, 0.7629], ["Be", 0.1291, 0.8348, 0.8907], ["O", 0.3692, 0.2352, 0.8536], ["O", 0.8634, 0.8941, 0.8515], ["Mg", 0.9976, 0.6766, 0.9402], ["O", 0.0107, 0.0183, 0.6463], ["O", 0.5169, 0.5078, 0.6431], ["O", 0.5785, 0.131, 0.7633], ["Mg", 0.2054, 0.2493, 0.8375], ["Be", 0.5082, 0.8407, 0.6627], ["O", 0.0064, 0.5008, 0.9624], ["O", 0.1257, 0.6885, 0.9084], ["Be", 0.177, 0.8612, 0.7126], ["Mg", 0.5801, 0.3121, 0.7524], ["O", 0.3239, 0.4468, 0.9023], ["Be", 0.9069, 0.5444, 0.7975], ["O", 0.6121, 0.6016, 0.6911], ["Be", 0.5652, 0.0082, 0.938], ["O", 0.0117, 0.7451, 0.7249], ["O", 0.0593, 0.2334, 0.6974], ["Mg", 0.8492, 0.35, 0.7392], ["O", 0.2179, 0.3433, 0.7484], ["Be", 0.2334, 0.3621, 0.7134], ["Be", 0.1536, 0.3144, 0.899], ["O", 0.9508, 0.7106, 0.7929], ["Mg", 0.9906, 0.8608, 0.8244], ["O", 0.0551, 0.0417, 0.747], ["Be", 0.1391, 0.4693, 0.95], ["O", 0.8422, 0.1827, 0.963], ["Mg", 0.1398, 0.4302, 0.7777], ["O", 0.4913, 0.9758, 0.6471], ["O", 0.9747, 0.8322, 0.9064], ["O", 0.9913, 0.995, 0.9633], ["Mg", 0.1751, 0.1797, 0.6687], ["O", 0.5009, 0.8637, 0.92], ["Mg", 0.1874, 0.1747, 0.779], ["Mg", 0.8629, 0.0806, 0.6819], ["O", 0.2766, 0.3827, 0.8043], ["Mg", 0.9883, 0.0317, 0.8842], ["Mg", 0.373, 0.5189, 0.6689], ["Mg", 0.7771, 0.0109, 0.8357], ["Be", 0.31, 0.5359, 0.8761], ["Be", 0.0678, 0.5285, 0.8962], ["O", 0.8945, 0.4297, 0.8894], ["O", 0.6592, 0.3308, 0.6466], ["Mg", 0.3047, 0.8284, 0.9323], ["Be", 0.6109, 0.4869, 0.7129], ["O", 0.8309, 0.6645, 0.9626], ["O", 0.7673, 0.1546, 0.7127], ["Mg", 0.5774, 0.0013, 0.7315], ["O", 0.3648, 0.733, 0.8168], ["Mg", 0.1587, 0.0034, 0.9398], ["Be", 0.9174, 0.9058, 0.7339], ["O", 0.8413, 0.193, 0.6491], ["O", 0.6244, 0.3483, 0.706], ["Be", 0.1804, 0.6873, 0.6588]]}, "structure_after_r2scan": {"lattice_angstrom": [[9.228, 5.328, 0.0], [-9.228, 5.328, 0.0], [0.0, 0.0, 44.964]], "sites_fractional": [["Si", 0.0093, 0.5053, 0.6103], ["Si", 0.1665, 0.8312, 0.6074], ["Si", 0.0021, 0.0044, 0.6095], ["Si", 0.1713, 0.3383, 0.6091], ["Si", 0.3382, 0.6719, 0.6091], ["Si", 0.3365, 0.1681, 0.608], ["Si", 0.5056, 0.5033, 0.6074], ["Si", 0.6681, 0.8383, 0.6106], ["Si", 0.5027, 0.9983, 0.6107], ["Si", 0.6693, 0.3352, 0.6108], ["Si", 0.8362, 0.6709, 0.6096], ["Si", 0.8373, 0.1741, 0.6122], ["C", 0.1712, 0.6686, 0.5943], ["C", 0.3362, 0.0003, 0.5957], ["C", 0.1696, 0.1697, 0.5954], ["C", 0.338, 0.5045, 0.5955], ["C", 0.5031, 0.8357, 0.5952], ["C", 0.5035, 0.3353, 0.5951], ["C", 0.6706, 0.672, 0.5955], ["C", 0.8353, 0.005, 0.5969], ["C", 0.6684, 0.1678, 0.5971], ["C", 0.8381, 0.503, 0.5971], ["C", 0.0016, 0.8365, 0.5955], ["C", 0.0029, 0.3362, 0.5961], ["Si", 0.1675, 0.6665, 0.553], ["Si", 0.3343, 0.9998, 0.5535], ["Si", 0.1668, 0.1671, 0.5534], ["Si", 0.334, 0.501, 0.5534], ["Si", 0.5005, 0.8338, 0.5535], ["Si", 0.5007, 0.3334, 0.5533], ["Si", 0.6675, 0.6681, 0.5535], ["Si", 0.8333, 0.0011, 0.5542], ["Si", 0.6669, 0.1664, 0.5543], ["Si", 0.8342, 0.5002, 0.5542], ["Si", 0.9997, 0.8337, 0.5534], ["Si", 0.9999, 0.3334, 0.5539], ["C", 0.1667, 0.5, 0.5396], ["C", 0.3333, 0.8333, 0.5396], ["C", 0.1667, 1.0, 0.5396], ["C", 0.3333, 0.3333, 0.5396], ["C", 0.5, 0.6667, 0.5396], ["C", 0.5, 0.1667, 0.5396], ["C", 0.6667, 0.5, 0.5396], ["C", 0.8333, 0.8333, 0.5396], ["C", 0.6667, 1.0, 0.5396], ["C", 0.8333, 0.3333, 0.5396], ["C", 0.0, 0.6667, 0.5396], ["C", 0.0, 0.1667, 0.5396], ["Si", 0.1667, 0.5, 0.4975], ["Si", 0.3333, 0.8333, 0.4975], ["Si", 0.1667, 1.0, 0.4975], ["Si", 0.3333, 0.3333, 0.4975], ["Si", 0.5, 0.6667, 0.4975], ["Si", 0.5, 0.1667, 0.4975], ["Si", 0.6667, 0.5, 0.4975], ["Si", 0.8333, 0.8333, 0.4975], ["Si", 0.6667, 1.0, 0.4975], ["Si", 0.8333, 0.3333, 0.4975], ["Si", 0.0, 0.6667, 0.4975], ["Si", 0.0, 0.1667, 0.4975], ["C", 0.1667, 0.6667, 0.4835], ["C", 0.3333, 0.0, 0.4835], ["C", 0.1667, 0.1667, 0.4835], ["C", 0.3333, 0.5, 0.4835], ["C", 0.5, 0.8333, 0.4835], ["C", 0.5, 0.3333, 0.4835], ["C", 0.6667, 0.6667, 0.4835], ["C", 0.8333, 0.0, 0.4835], ["C", 0.6667, 0.1667, 0.4835], ["C", 0.8333, 0.5, 0.4835], ["C", 0.0, 0.8333, 0.4835], ["C", 0.0, 0.3333, 0.4835], ["Si", 0.1667, 0.6667, 0.4415], ["Si", 0.3333, 0.0, 0.4415], ["Si", 0.1667, 0.1667, 0.4415], ["Si", 0.3333, 0.5, 0.4415], ["Si", 0.5, 0.8333, 0.4415], ["Si", 0.5, 0.3333, 0.4415], ["Si", 0.6667, 0.6667, 0.4415], ["Si", 0.8333, 0.0, 0.4415], ["Si", 0.6667, 0.1667, 0.4415], ["Si", 0.8333, 0.5, 0.4415], ["Si", 0.0, 0.8333, 0.4415], ["Si", 0.0, 0.3333, 0.4415], ["C", 1.0, 0.5, 0.4276], ["C", 0.1667, 0.8333, 0.4276], ["C", 0.0, 0.0, 0.4276], ["C", 0.1667, 0.3333, 0.4276], ["C", 0.3333, 0.6667, 0.4276], ["C", 0.3333, 0.1667, 0.4276], ["C", 0.5, 0.5, 0.4276], ["C", 0.6667, 0.8333, 0.4276], ["C", 0.5, 1.0, 0.4276], ["C", 0.6667, 0.3333, 0.4276], ["C", 0.8333, 0.6667, 0.4276], ["C", 0.8333, 0.1667, 0.4276], ["Si", 1.0, 0.5, 0.3855], ["Si", 0.1667, 0.8333, 0.3855], ["Si", 0.0, 0.0, 0.3855], ["Si", 0.1667, 0.3333, 0.3855], ["Si", 0.3333, 0.6667, 0.3855], ["Si", 0.3333, 0.1667, 0.3855], ["Si", 0.5, 0.5, 0.3855], ["Si", 0.6667, 0.8333, 0.3855], ["Si", 0.5, 1.0, 0.3855], ["Si", 0.6667, 0.3333, 0.3855], ["Si", 0.8333, 0.6667, 0.3855], ["Si", 0.8333, 0.1667, 0.3855], ["C", 0.1667, 0.6667, 0.3715], ["C", 0.3333, 0.0, 0.3715], ["C", 0.1667, 0.1667, 0.3715], ["C", 0.3333, 0.5, 0.3715], ["C", 0.5, 0.8333, 0.3715], ["C", 0.5, 0.3333, 0.3715], ["C", 0.6667, 0.6667, 0.3715], ["C", 0.8333, 0.0, 0.3715], ["C", 0.6667, 0.1667, 0.3715], ["C", 0.8333, 0.5, 0.3715], ["C", 0.0, 0.8333, 0.3715], ["C", 0.0, 0.3333, 0.3715], ["H", 0.1667, 0.6667, 0.3477], ["H", 0.3333, 0.0, 0.3477], ["H", 0.1667, 0.1667, 0.3477], ["H", 0.3333, 0.5, 0.3477], ["H", 0.5, 0.8333, 0.3477], ["H", 0.5, 0.3333, 0.3477], ["H", 0.6667, 0.6667, 0.3477], ["H", 0.8333, 0.0, 0.3477], ["H", 0.6667, 0.1667, 0.3477], ["H", 0.8333, 0.5, 0.3477], ["H", 0.0, 0.8333, 0.3477], ["H", 0.0, 0.3333, 0.3477], ["Si", 0.9971, 0.4953, 0.9997], ["Si", 0.163, 0.8301, 0.0001], ["Si", 0.9946, 0.995, 0.0002], ["Si", 0.1632, 0.3295, 0.002], ["Si", 0.3256, 0.6592, 0.9985], ["Si", 0.3284, 0.1617, 0.9999], ["Si", 0.494, 0.4974, 0.0006], ["Si", 0.6638, 0.8298, 0.9997], ["Si", 0.4927, 0.995, 1.0], ["Si", 0.6634, 0.3291, 0.9987], ["Si", 0.83, 0.6632, 1.0], ["Si", 0.8311, 0.1648, 0.9991], ["C", 0.1629, 0.6633, 0.0134], ["C", 0.3286, 0.9964, 0.0143], ["C", 0.1622, 0.1621, 0.0143], ["C", 0.3295, 0.4976, 0.0146], ["C", 0.4945, 0.8277, 0.0129], ["C", 0.4975, 0.3305, 0.0131], ["C", 0.6637, 0.6628, 0.014], ["C", 0.8298, 0.9978, 0.0137], ["C", 0.6628, 0.1632, 0.0128], ["C", 0.8303, 0.4958, 0.0129], ["C", 0.9962, 0.8295, 0.0139], ["C", 0.9966, 0.3307, 0.0144], ["Si", 0.1664, 0.6661, 0.0556], ["Si", 0.3323, 0.9993, 0.056], ["Si", 0.1657, 0.1656, 0.0561], ["Si", 0.3329, 0.5002, 0.0562], ["Si", 0.4986, 0.8318, 0.0554], ["Si", 0.4998, 0.3327, 0.0556], ["Si", 0.6663, 0.666, 0.0559], ["Si", 0.8327, 0.9998, 0.0557], ["Si", 0.6661, 0.1662, 0.0554], ["Si", 0.8328, 0.4991, 0.0556], ["Si", 0.9992, 0.8327, 0.0559], ["Si", 0.9992, 0.3329, 0.0561], ["C", 0.1667, 0.5, 0.0699], ["C", 0.3333, 0.8333, 0.0699], ["C", 0.1667, 1.0, 0.0699], ["C", 0.3333, 0.3333, 0.0699], ["C", 0.5, 0.6667, 0.0699], ["C", 0.5, 0.1667, 0.0699], ["C", 0.6667, 0.5, 0.0699], ["C", 0.8333, 0.8333, 0.0699], ["C", 0.6667, 1.0, 0.0699], ["C", 0.8333, 0.3333, 0.0699], ["C", 0.0, 0.6667, 0.0699], ["C", 0.0, 0.1667, 0.0699], ["Si", 0.1667, 0.5, 0.112], ["Si", 0.3333, 0.8333, 0.112], ["Si", 0.1667, 1.0, 0.112], ["Si", 0.3333, 0.3333, 0.112], ["Si", 0.5, 0.6667, 0.112], ["Si", 0.5, 0.1667, 0.112], ["Si", 0.6667, 0.5, 0.112], ["Si", 0.8333, 0.8333, 0.112], ["Si", 0.6667, 1.0, 0.112], ["Si", 0.8333, 0.3333, 0.112], ["Si", 0.0, 0.6667, 0.112], ["Si", 0.0, 0.1667, 0.112], ["C", 0.1667, 0.6667, 0.126], ["C", 0.3333, 0.0, 0.126], ["C", 0.1667, 0.1667, 0.126], ["C", 0.3333, 0.5, 0.126], ["C", 0.5, 0.8333, 0.126], ["C", 0.5, 0.3333, 0.126], ["C", 0.6667, 0.6667, 0.126], ["C", 0.8333, 0.0, 0.126], ["C", 0.6667, 0.1667, 0.126], ["C", 0.8333, 0.5, 0.126], ["C", 0.0, 0.8333, 0.126], ["C", 0.0, 0.3333, 0.126], ["Si", 0.1667, 0.6667, 0.168], ["Si", 0.3333, 0.0, 0.168], ["Si", 0.1667, 0.1667, 0.168], ["Si", 0.3333, 0.5, 0.168], ["Si", 0.5, 0.8333, 0.168], ["Si", 0.5, 0.3333, 0.168], ["Si", 0.6667, 0.6667, 0.168], ["Si", 0.8333, 0.0, 0.168], ["Si", 0.6667, 0.1667, 0.168], ["Si", 0.8333, 0.5, 0.168], ["Si", 0.0, 0.8333, 0.168], ["Si", 0.0, 0.3333, 0.168], ["C", 1.0, 0.5, 0.1819], ["C", 0.1667, 0.8333, 0.1819], ["C", 0.0, 0.0, 0.1819], ["C", 0.1667, 0.3333, 0.1819], ["C", 0.3333, 0.6667, 0.1819], ["C", 0.3333, 0.1667, 0.1819], ["C", 0.5, 0.5, 0.1819], ["C", 0.6667, 0.8333, 0.1819], ["C", 0.5, 1.0, 0.1819], ["C", 0.6667, 0.3333, 0.1819], ["C", 0.8333, 0.6667, 0.1819], ["C", 0.8333, 0.1667, 0.1819], ["Si", 1.0, 0.5, 0.224], ["Si", 0.1667, 0.8333, 0.224], ["Si", 0.0, 0.0, 0.224], ["Si", 0.1667, 0.3333, 0.224], ["Si", 0.3333, 0.6667, 0.224], ["Si", 0.3333, 0.1667, 0.224], ["Si", 0.5, 0.5, 0.224], ["Si", 0.6667, 0.8333, 0.224], ["Si", 0.5, 1.0, 0.224], ["Si", 0.6667, 0.3333, 0.224], ["Si", 0.8333, 0.6667, 0.224], ["Si", 0.8333, 0.1667, 0.224], ["C", 0.1667, 0.6667, 0.238], ["C", 0.3333, 0.0, 0.238], ["C", 0.1667, 0.1667, 0.238], ["C", 0.3333, 0.5, 0.238], ["C", 0.5, 0.8333, 0.238], ["C", 0.5, 0.3333, 0.238], ["C", 0.6667, 0.6667, 0.238], ["C", 0.8333, 0.0, 0.238], ["C", 0.6667, 0.1667, 0.238], ["C", 0.8333, 0.5, 0.238], ["C", 0.0, 0.8333, 0.238], ["C", 0.0, 0.3333, 0.238], ["H", 0.1667, 0.6667, 0.2618], ["H", 0.3333, 0.0, 0.2618], ["H", 0.1667, 0.1667, 0.2618], ["H", 0.3333, 0.5, 0.2618], ["H", 0.5, 0.8333, 0.2618], ["H", 0.5, 0.3333, 0.2618], ["H", 0.6667, 0.6667, 0.2618], ["H", 0.8333, 0.0, 0.2618], ["H", 0.6667, 0.1667, 0.2618], ["H", 0.8333, 0.5, 0.2618], ["H", 0.0, 0.8333, 0.2618], ["H", 0.0, 0.3333, 0.2618], ["O", 0.3071, 0.6379, 0.9612], ["O", 0.9499, 0.2387, 0.7658], ["Be", 0.0105, 0.6088, 0.7075], ["Be", 0.3753, 0.0116, 0.7656], ["O", 0.1186, 0.0319, 0.8156], ["Mg", 0.3506, 0.1515, 0.8933], ["Mg", 0.9455, 0.1067, 0.7338], ["O", 0.2979, 0.8887, 0.7375], ["O", 0.1303, 0.8138, 0.8538], ["O", 0.1687, 0.5225, 0.8684], ["O", 0.4627, 0.7591, 0.7598], ["Mg", 0.5003, 0.9189, 0.801], ["O", 0.5934, 0.4475, 0.7468], ["Be", 0.6761, 0.5917, 0.6605], ["O", 0.3077, 0.9168, 0.7954], ["Mg", 0.7813, 0.1758, 0.7933], ["Be", 0.5755, 0.2389, 0.9335], ["Mg", 0.0531, 0.3858, 0.6773], ["Mg", 0.2739, 0.0015, 0.8316], ["O", 0.6346, 0.1451, 0.9188], ["O", 0.1568, 0.8273, 0.9634], ["O", 0.3372, 0.1616, 0.6447], ["O", 0.2647, 0.9552, 0.9073], ["O", 0.8282, 0.6802, 0.6464], ["Mg", 0.3143, 0.6855, 0.723], ["O", 0.4848, 0.4979, 0.9638], ["Mg", 0.3257, 0.323, 0.9414], ["O", 0.1896, 0.9798, 0.6929], ["Mg", 0.1574, 0.6515, 0.8383], ["O", 0.182, 0.5929, 0.767], ["Mg", 0.9851, 0.1476, 0.9404], ["Mg", 0.7398, 0.2653, 0.6812], ["Mg", 0.3219, 0.9852, 0.6632], ["O", 0.7032, 0.9572, 0.7947], ["O", 0.6682, 0.3374, 0.9612], ["O", 0.3417, 0.6817, 0.6467], ["O", 0.7995, 0.1809, 0.8377], ["O", 0.1594, 0.159, 0.915], ["Be", 0.3325, 0.6785, 0.782], ["Mg", 0.8454, 0.3035, 0.9293], ["O", 0.8692, 0.895, 0.6999], ["Mg", 0.5077, 0.4798, 0.8296], ["Mg", 0.7551, 0.595, 0.7697], ["O", 0.4746, 0.9896, 0.9642], ["Mg", 0.6492, 0.5049, 0.9433], ["O", 0.0817, 0.226, 0.8672], ["O", 0.9582, 0.481, 0.8273], ["Mg", 0.6393, 0.7698, 0.7779], ["O", 0.654, 0.8444, 0.6471], ["O", 0.7939, 0.3857, 0.7749], ["O", 0.8354, 0.0051, 0.9098], ["O", 0.0455, 0.5243, 0.6461], ["O", 0.5054, 0.3189, 0.9168], ["Mg", 0.7922, 0.7074, 0.8793], ["O", 0.9243, 0.4416, 0.7034], ["O", 0.6715, 0.5098, 0.8583], ["O", 0.3188, 0.1591, 0.9639], ["Mg", 0.649, 0.9753, 0.8906], ["Be", 0.4636, 0.7242, 0.8428], ["Mg", 0.2512, 0.1347, 0.7243], ["O", 0.5866, 0.5795, 0.794], ["O", 0.6527, 0.6476, 0.9138], ["O", 0.2421, 0.4968, 0.7019], ["O", 0.7718, 0.7676, 0.7488], ["O", 0.0656, 0.3684, 0.919], ["O", 0.5693, 0.8802, 0.8518], ["O", 0.1614, 0.8146, 0.6439], ["Mg", 0.4229, 0.4101, 0.7689], ["Mg", 0.67, 0.7469, 0.7103], ["O", 0.6652, 0.821, 0.964], ["Mg", 0.5021, 0.6863, 0.9387], ["O", 0.1693, 0.706, 0.6933], ["Mg", 0.1342, 0.762, 0.7682], ["Mg", 0.5196, 0.4794, 0.8887], ["Mg", 0.8182, 0.835, 0.9365], ["Mg", 0.7837, 0.4112, 0.8555], ["O", 0.4465, 0.5823, 0.8573], ["O", 0.1634, 0.3347, 0.9653], ["Mg", 0.9869, 0.8491, 0.6725], ["Mg", 0.493, 0.3185, 0.67], ["Mg", 0.9807, 0.3312, 0.855], ["O", 0.515, 0.8091, 0.6982], ["O", 0.3315, 0.3076, 0.6933], ["O", 0.1849, 0.3475, 0.6453], ["O", 0.3639, 0.1576, 0.7614], ["Be", 0.1291, 0.8155, 0.891], ["O", 0.3668, 0.1989, 0.852], ["O", 0.863, 0.8713, 0.8518], ["Mg", 0.9958, 0.6698, 0.9399], ["O", 0.0052, 0.01, 0.646], ["O", 0.5192, 0.5069, 0.6445], ["O", 0.5582, 0.0752, 0.7669], ["Mg", 0.2045, 0.2179, 0.8367], ["Be", 0.5124, 0.8363, 0.6631], ["O", 0.0053, 0.4922, 0.9624], ["O", 0.1255, 0.6725, 0.9092], ["Be", 0.1757, 0.847, 0.713], ["Mg", 0.5787, 0.2601, 0.7536], ["O", 0.3222, 0.433, 0.9026], ["Be", 0.9071, 0.5074, 0.7973], ["O", 0.642, 0.562, 0.693], ["Be", 0.5631, 0.0002, 0.9372], ["O", 0.0027, 0.737, 0.7248], ["O", 0.0506, 0.212, 0.6971], ["Mg", 0.8679, 0.3217, 0.7389], ["O", 0.2352, 0.3153, 0.746], ["Be", 0.2223, 0.3467, 0.7125], ["Be", 0.1552, 0.2974, 0.8988], ["O", 0.9466, 0.6727, 0.7921], ["Mg", 0.9837, 0.8287, 0.8247], ["O", 0.0524, 0.0063, 0.7461], ["Be", 0.1312, 0.4542, 0.9497], ["O", 0.8418, 0.175, 0.963], ["Mg", 0.1464, 0.3901, 0.7747], ["O", 0.4898, 0.9749, 0.6479], ["O", 0.9724, 0.8147, 0.9075], ["O", 0.9909, 0.9888, 0.9634], ["Mg", 0.1707, 0.174, 0.6672], ["O", 0.5005, 0.856, 0.9195], ["Mg", 0.1757, 0.1331, 0.7784], ["Mg", 0.8513, 0.0446, 0.6764], ["O", 0.2785, 0.3488, 0.803], ["Mg", 0.9876, 0.0156, 0.884], ["Mg", 0.3576, 0.5057, 0.6684], ["Mg", 0.7677, 0.9765, 0.8351], ["Be", 0.3064, 0.5184, 0.876], ["Be", 0.0662, 0.5128, 0.8965], ["O", 0.8921, 0.4173, 0.8903], ["O", 0.6609, 0.3343, 0.6469], ["Mg", 0.3036, 0.815, 0.9332], ["Be", 0.6168, 0.4389, 0.7146], ["O", 0.8292, 0.6587, 0.9628], ["O", 0.7605, 0.1199, 0.7131], ["Mg", 0.5684, 0.9626, 0.7322], ["O", 0.3572, 0.7047, 0.8162], ["Mg", 0.1592, 0.9944, 0.94], ["Be", 0.928, 0.8552, 0.7326], ["O", 0.8433, 0.1906, 0.6489], ["O", 0.5938, 0.286, 0.7055], ["Be", 0.1723, 0.6774, 0.6589]]}, "definitions": "The barrier for holes is the channel's valence edge less the insulator's, and that for electrons is the insulator's conduction edge less the channel's. By our own rule, the glass's valence edge passes over one filled level for every 20 anions, which in oxides usually puts it 0.2 to 0.7 eV under the highest, and with nitrogen can put it further. Its conduction edge passes over up to as many empty levels that are spread over fewer than ten atoms.", "run_times": ["r²SCAN and HSE06 on the channel's crystal (8 atoms): 8 s on 16 vCPUs (Intel Xeon).", "melt, quench and vibrations of the glass with PET-MAD, 6 runs (140 atoms): 1,816 to 5,240 s each on 4 vCPUs (AMD EPYC, Intel Xeon).", "r²SCAN relaxation of the glass in the DFT code, 6 runs (140 atoms): 173 to 536 s each on 16 vCPUs (AMD EPYC, Intel Xeon).", "levels of the glass in the DFT code, once with HSE06 and twice with dielectric-dependent PBE0, 6 runs (140 atoms): 288 to 560 s each on 16 vCPUs (AMD EPYC, Intel Xeon).", "melt and quench of the insulator on the channel with PET-MAD, 10 runs (308 atoms): 666 to 1,912 s each on 16 vCPUs (AMD EPYC, Intel Xeon).", "r²SCAN relaxation of the stack in the DFT code, 10 runs (404 atoms): 232 to 418 s each on 16 vCPUs (Intel Xeon)."]}